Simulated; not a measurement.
{"formula": "Na2FeO4", "space_group": "Cmcm", "property": "band gap", "method": {"name": "HSE06, without phonons or spin–orbit coupling", "program": "dft", "known_error": "In our tests on 44 magnetic insulators of 3d metals, HSE06 missed the measured gap, mostly an edge of absorption, by 0.7 eV on average, and was usually too wide."}, "notes": ["Excitations within a partly filled d shell can absorb light far below this gap.", "Coordinates of k are in the reciprocal axes of the conventional cell.", "The remaining notes are on the crystal's structure and ground state.", "r²SCAN+U can choose the wrong magnetic order, or give one to a crystal that really has none."], "structure": {"cell": {"a": 5.76, "b": 9.134, "c": 7.121}, "sites": [["Na", "4a", 0, 0, 0], ["Na", "4c", 0, 0.315, 0.25], ["Fe", "4c", 0, 0.6465, 0.25], ["O", "8f", 0, 0.2498, 0.564], ["O", "8g", 0.2325, 0.5408, 0.25]], "relaxed_in": "r²SCAN+U (U = 2.5 eV on Fe)", "starting_structure": "a calculated one from the Materials Project"}, "values": {"band_gap_eV": 3.16, "gap_type": "indirect", "valence_top_at": "Γ", "conduction_bottom_at": "zone-boundary point k = (0, 1, 0)", "least_direct_gap_eV": 3.35, "least_direct_gap_at": "zone-boundary point k = (0, 1, 0)", "sizes_of_the_largest_moments_within_atomic_spheres_μB": {"Fe": 1.44}}, "ground_state": {"method": "r²SCAN+U", "program": "dft", "energy_above_hull_meV_per_atom": 127, "band_gap_eV": 1.84, "magnetic_order": "antiferromagnetic"}, "run_times": {"this_property": ["HSE06 single point with band energies (14 atoms, 48 k-points, bands at 4 k-points, spin-polarised): 74 s on 16 vCPUs (AMD EPYC)."]}}